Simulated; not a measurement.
{"formula": "MgMnFeO4", "space_group": "P4_122", "property": "a calculation that gave no result", "of": {"calculation": "magnetocrystalline anisotropy", "settings": {"functional": "r2SCAN", "self-consistent": false}}, "method": {"name": "magnetocrystalline anisotropy, for the crystal as relaxed in r²SCAN+U (U = 1.7 eV on Mn and 2.5 eV on Fe)", "program": "dft"}, "notes": ["The remaining notes are on the crystal's structure and ground state.", "In our tests on oxides, the gap in r²SCAN with a U missed measured ones by 0.5 eV on average, and was about as often too wide as too narrow.", "r²SCAN+U can choose the wrong magnetic order, or give one to a crystal that really has none."], "structure": {"cell": {"a": 5.857, "c": 8.847}, "sites": [["Mg", "4c", 0.2453, 0.2453, 0.375], ["Mn", "4a", 0, 0.2525, 0], ["Fe", "4b", 0.5, 0.2485, 0], ["O", "8d", 0.0287, 0.2436, 0.7525], ["O", "8d", 0.2447, 0.482, 0.9885]], "relaxed_in": "r²SCAN+U (U = 1.7 eV on Mn and 2.5 eV on Fe)", "starting_structure": "a calculated one from the Open Quantum Materials Database"}, "ground_state": {"method": "r²SCAN+U", "program": "dft", "energy_above_hull_meV_per_atom": 37, "magnetic_order": "ferrimagnetic"}, "notes_on_the_results": {"notes": ["The anisotropy is not settled, since the spins' response to spin–orbit coupling comes out unstable. An unstable response may be the method's fault, or the calculated collinear order may be no minimum."]}, "run_times": {"this_calculation": ["r²SCAN single point with force-theorem magnetic anisotropy, stopped by an error, 3 runs (28 atoms, 75 k-points, spin-polarised): 84 s to 2.1 min each on 16 vCPUs (AMD EPYC), summing to 5.0 min."]}}